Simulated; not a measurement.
{"formula": "TaNi2", "space_group": "I4/mmm", "property": "optical response and colour of a metal", "method": {"name": "r²SCAN", "program": "dft", "known_error": "In our tests on 21 metals, its reflectance near 633 nm missed the measured one by 4 percentage points in the median, but by 19 to 28 in copper, TiN and AuAl₂, and in an earlier test by 38 in VN."}, "notes": ["The spectrum is that of independent particles, without local fields or spin–orbit coupling. The free electrons' damping isn't calculated, but taken as 0.1 eV. The transitions between bands are smeared by 0.1 eV, and their lifetimes, which would smooth peaks and dips, are left out.", "A reflectance is a flat surface's at normal incidence, and the colour is that of its mirror reflection in daylight. They and ε are means over polarisations. The film is free-standing and has that mean ε, and the sunlight is AM1.5G. The sphere is far smaller than the wavelength, and a value for a range is a mean over photon energy.", "The lowest plasmon is taken as the first energy at which ε₁ rises through zero with an ε₂ under 2, or under 5 if that zero is sharp. The strongest peak of energy loss can lie far higher. Over 8 eV ε₁ often grazes zero, so the plasmon can be many eV wide, and another zero could have counted. Its energy hasn't been tested against measurement."], "values": {"unscreened_plasma_energy_of_free_electrons_eV": 4.26, "least_unscreened_plasma_energy_over_polarisations_eV": 3.84, "polarisation_of_plasmon_and_onset": "across c", "lowest_plasmon_eV": 16.99, "interband_onset_eV": 0.35, "reflectance_percent": {"450 nm": 58, "550 nm": 51, "633 nm": 51, "650 nm": 50}, "permittivity_at_633_nm": {"ε1": 22, "ε2": 21}, "interband_ε2": {"0.5 eV": 4.7, "0.75 eV": 17, "1 eV": 11, "1.25 eV": 11, "1.5 eV": 14, "2 eV": 21, "3 eV": 37, "5 eV": 13}, "colour_CIELAB": {"L*": 77, "a*": 1, "b*": -6, "C*": 6}, "sunlight_absorbed_by_an_opaque_piece_percent": 49, "daylight_through_a_10_nm_film_percent": 16, "width_of_hyperbolic_range_eV": 0.0, "absorption_of_a_small_sphere_in_water_um2_per_um3": {"400 to 700 nm": 5.7, "700 to 1350 nm": 3.8}, "mean_interband_ε2_from_800_to_2500_nm": 12}, "structure": {"cell": {"a": 3.145, "c": 7.826}, "sites": [["Ta", "2a", 0, 0, 0], ["Ni", "4e", 0, 0, 0.3336]], "relaxed_in": "r²SCAN", "starting_structure": "a measured one from the Crystallography Open Database"}, "ground_state": {"method": "r²SCAN", "program": "dft", "energy_above_hull_meV_per_atom": 4, "magnetic_order": "none"}, "notes_on_the_results": {"notes": ["The free electrons' plasma energy is 4.26 eV (4.5 across c and 3.8 along c). The plasmon is given for light polarised across c, where the crystal conducts best. That polarisation's ε₁ first rises through zero at 0.96 eV, but with an ε₂ of 14 that is too damped to count as a plasmon. The lowest zero that is sharp, or has little loss, is the plasmon at 16.99 eV.", "Up to 8 eV, the mean ε₂ of the transitions between bands has local peaks of 17 at 0.8 eV and 37 at 3.0 eV. For light polarised across c, the ε₂ of the transitions between bands first reaches 1 at 0.35 eV. A clear window, in which it stays under 1 just above the plasmon, is looked for only where the plasmon lies under 5 eV.", "At 633 nm, depending on the polarisation, it reflects 49% across c and 54% along c, a contrast of 5 points.", "Between 0.5 and 5 eV, a small sphere of it in water absorbs with its most prominent peak at 0.98 eV, where its cross-section for each volume is 5.5 μm² per μm³ and ε is 1.3 + 13i for the polarisation that absorbs most. By 5 eV that cross-section has risen further, to 39. The sphere's plasmon needs ε₁ near −3.5 and a small ε₂.", "From 0.64 eV to 0.95 eV, ε₁ is negative for one polarisation and positive for another. But to count as hyperbolic it has to be larger in size than ε₂ in both, and no such range is 0.05 eV wide. Within that stretch it comes nearest at 0.84 eV, where ε is −6.2 + 20i across c and 14 + 13i along c."]}, "run_times": {"this_property": ["r²SCAN single point with independent-particle optics (3 atoms, 1,600 k-points, 29 empty bands): 91 s on 4 vCPUs (AMD EPYC)."]}}